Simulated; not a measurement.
{"formula": "Ba3Ir(CN)3", "space_group": "P6_3/m", "property": "point defect", "of": {"defect": "S on N's site"}, "method": {"name": "r²SCAN supercell at one k-point, searched from several starting structures in PBEsol, corrected for its size, and set against HSE06's band edges", "program": "VASP 6.6.1, with our DFT code for the band edges and the permittivity, and pydefect 0.10.1 for the correction", "known_error": "Twenty donors' levels were 0.15 eV from measured ones on average, but the seven deeper than 0.1 eV were 0.4 off and the worst 1.4; formation energies were 0.5 eV off for Schottky and Frenkel pairs, nearly all in halides, and a like calculation of neutral oxygen vacancies was 0.8 eV off."}, "notes": ["Charges from +1 to −1 were calculated, in a supercell of 60 atoms whose images lie 10.9 Å apart. There, at one mean-value k-point, away from Γ, VASP relaxed ten defect structures with PBEsol, and then, with r²SCAN, the best at each charge that the defect held. A relaxation stops, often at its first step in the second functional, once it is predicted to gain under 4 meV more in the first or 8 meV in the second, and that gain is counted. One that runs out of steps may have up to 50 meV left. The size correction (after Kumagai and Oba) uses a static permittivity of 11.6 to 14.3 by axis.", "Only the nearest neighbours are listed, so longer bonds may be left out."], "caution": "Some of these results are doubtful; see the notes after them.", "values": {"host_band_gap_eV": 1.14, "stable_charges": null, "transition_levels": [{"charges": "+1/0", "above_valence_band_eV": null, "below_conduction_band_eV": null}, {"charges": "0/-1", "above_valence_band_eV": null, "below_conduction_band_eV": null}], "formation_energy_with_fermi_level_at_valence_band_top_eV": {"+1": 2.96, "0": null, "-1": 4.15}, "formation_energy_with_fermi_level_in_mid_gap_eV": null, "growth_for_these_energies": {"favours_the_defect": "most", "chemical_potentials_from_elements_at_0_K_eV": {"S": -3.77, "N": -1.53}, "in_equilibrium_with": ["elemental C", "elemental Ir", "solid BaS from the Materials Project"]}}, "structure": {"cell": {"a": 9.267, "c": 5.793}, "sites": [["Ba", "6h", 0.3757, 0.0715, 0.25], ["Ir", "2c", "1/3", "2/3", 0.25], ["C", "6h", 0.1477, 0.6994, 0.25], ["N", "6h", 0.0303, 0.7262, 0.25]], "relaxed_in": "r²SCAN", "starting_structure": "a calculated one from the Materials Project"}, "ground_state": {"method": "r²SCAN", "program": "our DFT code", "energy_above_hull_meV_per_atom": 0, "magnetic_order": "none"}, "notes_on_the_results": {"notes": ["Aligned by the mean electrostatic potential, HSE06's valence-band top lies 0.20 eV below r²SCAN's, and its conduction-band bottom 0.24 eV above r²SCAN's, whose gap is 0.69 eV with the supercell's settings. These values leave out spin–orbit coupling, which hardly changes the ground state's gap. Unless it is said below, a deep level stays put while those edges move, so its depth changes by that edge's shift.", "The level (0/−1) isn't settled: at a charge of 0, its hole might trap itself in so polar a crystal, and no distortion that would trap it was calculated. Whatever that state's energy, the charges +1 and −1 cross 0.60 eV above the valence-band top and 0.54 eV below the conduction-band bottom, so the acceptor level is at least that deep. The charge of +1 may not be stable at all, since the state at a charge of 0 may lie lower.", "At a charge of +1, it has 1 C at 1.69 Å, where N had 1 C at 1.23 Å, and lies 0.8 Å off the site. At a charge of −1, it has 1 C at 1.84 Å, where N had 1 C at 1.23 Å, and lies 0.9 Å off the site.", "Not every starting structure settled in the search for a distortion that traps an electron at a charge of +1, so a lower state at a charge of 0 may have been missed.", "These further numbers aren't settled. A state at a charge of 0 isn't counted, since a carrier might trap itself more deeply. If it is counted, then by r²SCAN's own states, at +1, 0 and −1, (+1/0) lies 0.56 eV below the conduction-band bottom, and (0/−1) lies 0.52 eV below the conduction-band bottom. At a charge of 0 the search for a trapped electron found one that is bound by 0.64 eV, but its level reached the gap's other edge, where this method can't follow it.", "There is only a bound on the energy at a charge of 0, so the levels on either side aren't settled, and nor is the energy in mid-gap.", "These numbers aren't settled, and are only for information. The charges that came out stable are +1 and −1. With the Fermi level at the valence-band top, the formation energy came out at 4.03 eV or less at a charge of 0. A bound isn't a run's energy, but that of the next charge with a weakly bound carrier added. Counted from the valence-band top, the runs put the level (+1/−1) at 0.60 eV. In mid-gap the formation energy came out at 3.52 eV.", "N₂ is taken as no richer than at 1000 K and 1 bar, and all else is at 0 K. The supercell's shape and volume were held, and the strain around this S reaches its images, so the formation energies may be too high or too low.", "The remaining notes are on the crystal's structure and ground state.", "At its size, the gap in r²SCAN is typically 20 to 40% too narrow, by our tests, and can be under half the real one."]}, "run_times": {"this_property": ["Our DFT code, r²SCAN single point (20 atoms, 36 k-points): 18 s on 4 vCPUs (AMD EPYC).", "Our DFT code, HSE06 single point with band energies (20 atoms, 45 k-points, bands at 2 k-points): 2.6 min on 16 vCPUs (AMD EPYC).", "Our DFT code, HSE06 single point (20 atoms, 45 k-points): 1.8 min on 16 vCPUs (AMD EPYC).", "Our DFT code, r²SCAN single point with band energies (20 atoms, 80 k-points, bands at 4 k-points): 19 s on 4 vCPUs (AMD EPYC).", "Our DFT code, r²SCAN DFPT Γ-point phonons, permittivity and Born charges with their ground state (20 atoms, 96 k-points, further k-points of its own for the field's response): 99 s on 16 vCPUs (AMD EPYC).", "pydefect, finite-size charge corrections, 23 runs: 2 to 3 s each on 4 vCPUs, summing to 53 s.", "Its runs, timed or not, include those on the perfect crystal, and any on an element, but not those behind its hull of competing phases."]}}